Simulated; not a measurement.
{"formula": "NaAsS2", "space_group": "P2_1/c", "property": "relaxed structure and ground state", "method": {"name": "B3LYP", "program": "dft", "in_general": "The crystal is relaxed with density functional theory in a plane-wave PAW code, using B3LYP, a hybrid functional that was fitted to molecules, with a fifth of exact exchange, with spin. DFT starts from a learned potential's guess (PET-MAD or PET-OMat) where that lies near the starting structure, and from the starting structure too where the guess goes far. A few collinear magnetic orders are tried wherever a moment survives, and the relaxation keeps the starting symmetry unless such an order lowers it. All this is at 0 K, for perfectly ordered crystals, without zero-point energy, spin–orbit coupling, a Hubbard U or long-range dispersion forces. Here r²SCAN relaxes each crystal first and searches its magnetic orders. B3LYP then relaxes it again on a coarser k-mesh, and its energy is corrected to the usual mesh by the change that r²SCAN shows between the two. In HSE06, where we tested it, that leaves an error of about 2 meV per atom in an insulator, and up to 20 in a metal. Where both functionals give a crystal no moments and a gap of over 0.15 eV, and r²SCAN shows that the coarser mesh displaces its structure, that is corrected in the same way."}, "structure": {"cell": {"a": 6.086, "b": 11.894, "c": 5.722, "beta": 87.93}, "sites": [["Na", "4e", -0.0164, 0.1256, 0.2551], ["As", "4e", 0.4221, 0.146, 0.7206], ["S", "4e", 0.0635, 0.1268, 0.7523], ["S", "4e", 0.512, 0.6651, 0.1849]], "relaxed_in": "B3LYP", "starting_structure": "a measured one from the Crystallography Open Database", "before_relaxation": {"space_group": "P2_1/c", "cell": {"a": 5.859, "b": 11.291, "c": 5.569, "beta": 92.95}, "sites": [["Na", "4e", 0.0095, 0.1246, 0.2687], ["As", "4e", 0.4606, 0.1416, 0.7779], ["S", "4e", 0.0922, 0.1242, 0.7753], ["S", "4e", 0.4768, 0.6607, 0.1303]]}}, "values": {"volume_Å3_per_atom": 25.87, "density_g_per_cm3": 2.6, "formation_energy_eV_per_atom": -0.701, "band_gap_eV": 2.39, "least_direct_gap_eV": 2.39, "magnetic_order": "none"}, "measured": ["Measured at an unlisted temperature: a = 5.859 Å, b = 11.291 Å, c = 5.569 Å and β = 92.95° (Palazzi and Jaulmes, Acta Crystallographica B 33, 908, 1977; COD 2107325). The relaxed volume is 12.5% larger. In the measured cell, the relaxed fractional coordinates put the farthest atom 0.38 Å from its measured place."], "notes_on_the_results": {"notes": ["Relaxed NaAsS₂: space group P2_1/c, 16 atoms in the primitive cell, 25.87 Å³ per atom, 2.60 g/cm³", "Neighbours: Na has 6 S at 2.90 to 3.14 Å [NaS₆ octahedron, angles 72 to 104°]. As has 3 S (1 at 2.20 and 2 at 2.35 Å) [AsS₃ trigonal pyramid]. S1 has 1 As at 2.20 Å and 4 Na (2 at 2.90, 1 at 2.99 and 1 at 3.02 Å). S2 has 2 As at 2.35 Å (107° apart) and 2 Na at 3.06 and 3.14 Å.", "DFT ends in this structure both from the starting structure and from a learned potential's guess. Those two relaxations were in r²SCAN, from whose result B3LYP went on.", "Formation energy: −0.701 eV per atom, from bcc Na (space group Im-3m), grey As (space group R-3m) and orthorhombic S₈ (space group Fddd).", "Magnetism: no moments.", "r²SCAN had relaxed the crystal to 23.65 Å³ per atom.", "Band gap (B3LYP): 2.39 eV, direct, at the zone-boundary point k = (0.5, 0, 0). On this structure r²SCAN's gap is 1.47 eV, and direct. Here k is in the reciprocal axes of the conventional cell."]}, "run_times": {"this_calculation": ["r²SCAN single point, 3 runs (16 atoms): from 14 s (16 k-points) to 28 s (24 k-points, spin-polarised) on 4 vCPUs (Intel Xeon), summing to 68 s.", "r²SCAN single point, 2 runs (16 atoms): 8 s (108 k-points) and 10 s (100 k-points) on 16 vCPUs (Intel Xeon).", "r²SCAN relaxation (16 atoms, 24 k-points, 8 steps): 12 s on 16 vCPUs (Intel Xeon).", "r²SCAN relaxation (16 atoms, 16 k-points, 6 steps): 23 s on 4 vCPUs (Intel Xeon).", "B3LYP relaxation (16 atoms, 16 k-points, 9 steps): 3.2 min on 16 vCPUs (Intel Xeon).", "r²SCAN single point with band energies (16 atoms, 24 k-points, bands at 54 k-points): 13 s on 16 vCPUs (Intel Xeon).", "r²SCAN single point with band energies (16 atoms, 24 k-points, bands at 5 k-points): 13 s on 4 vCPUs (Intel Xeon).", "B3LYP single point with band energies (16 atoms, 48 k-points, bands at 1 k-point): 64 s on 32 vCPUs (Intel Xeon).", "Together these used 1.7 vCPU-hours."]}}